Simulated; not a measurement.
{"material": "amorphous Zn₄₂Zr₃₀In₂₈ oxide", "nominal_atomic_percent": {"In": 11.48, "O": 59.02, "Zn": 17.21, "Zr": 12.3}, "how_its_cells_were_made": "The learned potential PET-MAD-S 1.6 cooled 6 melts of about 102 atoms (starting temperature 3300 to 4000 K) at 74 to 250 K/ps, with its pressure corrected to DFT's, to 45% of their starting temperature, and then to 300 K in a few ps. VASP, in r²SCAN+rVV10 without spin, then relaxed each glass's atoms and volume at 0 K. Springs kept the hot anions from pairing. So fast a quench leaves more disorder than a real glass has, and the composition may really crystallise or unmix.", "cell": "Number 6 of 6. One cell's values scatter about the glass's.", "atoms_in_the_cell": {"In": 12, "O": 59, "Zn": 17, "Zr": 12}, "structure": {"method": "A learned potential's quench, last relaxed in r²SCAN+rVV10 by our DFT code.", "cubic_cell_side_angstrom": 10.801, "positions_angstrom": {"In": [[1.04, 7.45, 9.66], [8.82, 3.72, 5.78], [10.07, 10.31, 0.41], [3.19, 4.96, 8.91], [1.72, 3.92, 4.63], [6.63, 8.67, 2.32], [7.47, 4.82, 2.71], [0.22, 6.39, 6.74], [2.53, 9.16, 6.49], [1.17, 4.32, 1.01], [8.48, 7.28, 4.64], [4.2, 10.61, 3.42]], "O": [[0.22, 8.41, 0.59], [1.4, 5.82, 8.3], [5.05, 3.99, 9.71], [4.56, 9.22, 7.16], [7.41, 4.92, 8.69], [2.17, 3.15, 8.56], [0.42, 2.54, 1.79], [8.87, 0.51, 3.31], [0.9, 8.37, 7.56], [10.08, 8.0, 3.4], [2.34, 7.46, 2.36], [7.88, 5.52, 0.6], [8.71, 5.15, 4.39], [4.97, 8.58, 3.66], [6.87, 7.41, 9.1], [0.47, 10.62, 2.22], [5.8, 2.53, 1.26], [3.23, 10.55, 1.54], [6.52, 3.92, 6.02], [0.94, 5.8, 4.94], [4.81, 5.31, 1.16], [2.98, 2.79, 0.72], [10.54, 1.68, 8.13], [10.47, 3.91, 10.2], [8.53, 3.1, 2.2], [5.57, 0.29, 5.45], [9.24, 9.91, 9.07], [5.56, 4.45, 3.65], [9.19, 7.45, 6.64], [5.57, 7.74, 0.73], [3.55, 7.03, 5.68], [6.94, 1.93, 4.02], [3.65, 3.87, 5.32], [2.43, 4.5, 2.78], [5.77, 9.9, 9.57], [8.39, 1.86, 6.5], [4.01, 1.92, 3.51], [4.72, 5.09, 7.44], [6.06, 10.67, 2.21], [9.89, 10.38, 5.69], [7.47, 9.18, 4.54], [3.89, 0.82, 9.33], [4.85, 2.1, 7.1], [9.77, 6.87, 9.89], [9.84, 4.68, 7.32], [8.63, 1.11, 0.12], [1.9, 0.31, 7.05], [10.59, 5.7, 1.83], [0.09, 2.64, 4.99], [6.78, 1.77, 8.86], [6.54, 6.87, 5.85], [2.55, 9.65, 4.49], [2.21, 5.77, 10.77], [0.99, 0.5, 10.4], [4.34, 6.62, 9.57], [2.81, 8.58, 10.44], [7.71, 6.93, 2.68], [7.41, 10.49, 7.28], [8.32, 9.02, 0.91]], "Zn": [[0.23, 1.08, 6.23], [10.33, 9.88, 3.75], [0.71, 6.66, 3.24], [9.87, 9.2, 7.3], [7.61, 6.65, 7.51], [4.17, 10.1, 10.71], [1.73, 9.22, 1.6], [9.6, 2.74, 0.57], [9.16, 5.14, 9.48], [4.61, 2.24, 10.49], [10.1, 2.04, 3.25], [0.33, 3.69, 8.35], [3.19, 7.82, 4.0], [5.72, 8.69, 5.5], [1.81, 1.2, 1.34], [5.03, 8.17, 8.74], [7.54, 9.04, 9.91]], "Zr": [[7.78, 0.31, 5.13], [7.31, 1.39, 1.94], [1.91, 1.21, 8.82], [4.91, 5.56, 5.56], [5.24, 2.43, 5.07], [9.37, 7.11, 1.14], [5.49, 0.26, 7.77], [6.16, 5.81, 10.36], [4.2, 3.64, 2.21], [3.65, 7.05, 0.79], [6.07, 3.54, 7.99], [8.61, 0.97, 8.48]]}}, "density": {"method": "The volume that VASP's r²SCAN+rVV10 gave after the learned potential's quench.", "known_error": "It was 4% from the measured density (root mean square) in 45 oxide glasses and dense films.", "g_per_cm3": 5.97}, "thermal_conductivity": {"method": "Calculated by the harmonic theory of Allen and Feldman, in r²SCAN+rVV10 without spin, by our plane-wave PAW DFT code. That relaxed the cell's atoms again at its volume, to 0.003 eV/Å, and found its force constants by perturbation theory, at 500 eV and Γ. They were interpolated to 4×4×4 wavevectors, with the long-ranged forces of the Born charges. A mode's diffusivity sums its couplings to the others by the heat flux, and we gave that sum's delta function a Gaussian's standard deviation of 1 meV, which is four spacings of the lower half of the modes. The modes have Bose–Einstein statistics, and the structure is frozen at every temperature. Anharmonicity, the long free paths of sound waves, any electrons' heat and a film's interfaces are left out.", "known_error": "It usually reads low, and it failed its check on films. For about 55 bulk oxide glasses at room temperature, it gave a median 0.8 of the measured value, and 0.65 to 1.1 for eight in ten. About a quarter of those were measured as diffusivities, which we multiplied by our own heat capacities. For 19 oxide and nitride films the median was 0.8 too, but that range was 0.5 to 1.6, and it predicted the changes between one laboratory's films no better than assuming none. In–Zn and In–Ga–Zn oxides read 0.45 to 0.75, and no oxide of Hf or Zr could be checked. Other temperatures are nearly unchecked, and the cold values can be much lower still, as Si₃N₄'s was at 100 K.", "at_300_k_w_per_m_k": 0.837, "along_x_y_and_z_at_300_k_w_per_m_k": [0.846, 0.859, 0.807], "by_temperature_w_per_m_k": {"100 K": 0.445, "150 K": 0.6, "200 K": 0.71, "250 K": 0.785, "300 K": 0.837, "400 K": 0.9, "500 K": 0.934, "600 K": 0.954}}, "dielectric_response": {"method": "Perturbation theory in r²SCAN+rVV10 by our DFT code, on a shifted 2×2×2 mesh, with the ions' part from the harmonic modes at Γ. One soft mode can dominate that part in a cell.", "known_error": "These weren't themselves checked against measurements. In 356 oxide cells both constants were a median 2% above those of a method in VASP, whose static constant erred by about 25% against measured oxides. That one was 1.6 to 1.8 times too high for five of nine films with much La or Zr, and only 0.4 to 0.6 of the four highest measured constants, those of Nb₂O₅, SrTa₂O₆, LaLuO₃ and a bismuth borate.", "electronic_dielectric_constant": 4.38, "static_dielectric_constant": 17.3, "mean_born_charges_e": {"In": 3.35, "O": -2.3, "Zn": 2.15, "Zr": 4.91}}, "notes_on_the_results": {"remarks": ["1 of the 6 melts showed Bragg peaks at first, and ended amorphous only when cooled again, faster."]}, "run_times": ["r²SCAN+rVV10 relaxation, perturbation theory with a field and Allen–Feldman sums in our DFT code (100 atoms): 566 s on 16 vCPUs (AMD EPYC)."]}